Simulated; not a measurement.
{"formula": "ZrTi5Al3", "space_group": "P6_3/mcm", "property": "a calculation that gave no result", "of": {"calculation": "a search for hops corrected by DFT", "settings": {"ion": "Ti", "by": "interstitial", "directions": 3}}, "method": {"name": "a search for hops corrected by DFT, for the crystal as relaxed in r²SCAN", "program": "UPET 0.3.1, and the DFT code"}, "caution": "Some of these results are doubtful; see the notes after them.", "structure": {"cell": {"a": 7.973, "c": 5.638}, "sites": [["Zr", "2b", 0, 0, 0], ["Ti", "4d", "1/3", "2/3", 0], ["Ti", "6g", 0.3378, 0, 0.25], ["Al", "6g", 0.6644, 0, 0.25]], "relaxed_in": "r²SCAN", "starting_structure": "a calculated one from the Alexandria database"}, "ground_state": {"method": "r²SCAN", "program": "dft", "energy_above_hull_meV_per_atom": 34, "magnetic_order": "antiferromagnetic"}, "notes_on_the_results": {"notes": ["Those differ slightly, which adds to the error of any difference between the runs, and can by itself fail a check.", "No barrier is given for interstitial Ti in all three directions, since DFT didn't settle the saddle in 10 steps from the learned potential's structure. The search ran in the learned potential PET-OMat, in a supercell of 54 atoms that repeats every 9.8 Å, with the crystal's lattice held. The interstitial is neutral, since the crystal is a metal. As the potential relaxes it in this supercell, without DFT, the interstitial can rest in several forms. Form A is a pair of Ti atoms 2.11 Å apart that share one Ti1 site. Form B, which is 0.11 eV higher, is a pair of Ti atoms 2.32 Å apart that share one Ti2 site. Form C, which is 0.50 eV higher, is a pair of Ti atoms 2.05 Å apart that share one Ti2 site. In r²SCAN, form B is the lowest, and form A is 0.15 eV higher. Energies are counted from the interstitial's lowest form, and the potential's values, in the same supercell, are in brackets. Those values, all of the potential's other figures below and the lengths of the hops come from structures that the potential relaxed and DFT didn't. The potential's figures are counted from its own lowest form, which it puts 0.11 eV below the one that is lowest in r²SCAN. The interstitial's hops calculated in r²SCAN are one from form B to form A, in which 3 atoms move together, by 1.63, 1.11 and 1.07 Å, with its saddle at 0.16 eV (0.20); one from form A to form A, in which the interstitial only turns in place, 2 atoms moving by 1.20 and 1.15 Å, at 1.05 eV (0.28). DFT's steps broke off before they had settled the saddle at 1.05 eV, so that energy is only the last step's, and is no result. The potential's own energies, on structures that it relaxed and DFT didn't, give 0.28 eV in this supercell. Taken as they stand, DFT's give a path in all three directions at 1.05 eV. That figure comes from a run that broke down, so it is no result. For such a defect a potential can be much farther from DFT than for a simple ion in a salt. In the supercell the potential has 0.20 eV for the saddle that limits its own easiest path, and on the same structures, with no atom moved, a second potential, MACE-MPA-0, has 0.11 eV.", "The remaining notes are on the crystal's structure and ground state.", "DFT often gives a metal weak moments that the real one lacks, so this one's may not be real."]}, "run_times": {"this_calculation": ["The learned potential PET-OMat, relaxations and nudged elastic bands for an interstitial's hops, then single points of the smaller cell in MACE-MPA-0 (55 atoms, at least 5 paths, minima and saddles relaxed again with 217 atoms): 23 min on 16 vCPUs (AMD EPYC).", "The learned potential PET-OMat, finite-difference Hessian to precondition DFT's steps, 4 runs (55 atoms): 21 to 33 s each on 4 vCPUs (AMD EPYC), summing to 1.9 min.", "r²SCAN single point, 14 runs (55 atoms, 54 k-points, spin-polarised): 3.0 to 24 min each on 16 vCPUs, summing to 2.9 h.", "r²SCAN single point, 3 runs (55 atoms, 54 k-points, spin-polarised): 40 min to 2.8 h each on 32 vCPUs, summing to 5.3 h.", "r²SCAN single point, with its SCF unconverged, 2 runs (55 atoms, 54 k-points, spin-polarised): 29 min to 1.8 h each on 16 vCPUs.", "Together these used 259 vCPU-hours."]}}